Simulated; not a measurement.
{"formula": "C9H11NOS", "space_group": "P-1", "property": "spin–orbit splittings at the band edges", "method": {"name": "r²SCAN with spin–orbit coupling", "program": "dft", "known_error": "In our tests on 11 semiconductors with no atom heavier than tellurium, r²SCAN's split-off energies were typically 5% under the measured ones (in Carrier and Wei, arXiv:cond-mat/0403409), while its gaps are usually too narrow, and its spin splittings have had only one test against measurement (Sakano et al., arXiv:1205.3005)."}, "notes": ["The bands, and so the gap, were made self-consistent with spin–orbit coupling, with no atom moved.", "The crystal has an inversion, which with time reversal keeps every level twofold, so no band's spins are split.", "Coordinates of k are in the reciprocal axes of the conventional cell.", "The remaining notes are on the crystal's structure and ground state.", "In a crystal of molecules, the gap in r²SCAN+rVV10 was typically 35 to 45% narrower than by G₀W₀ in our tests."], "values": {"r²SCAN_gap_without_the_coupling_eV": 3.52, "r²SCAN_gap_with_the_coupling_eV": 3.52, "valence_top_at": "zone-boundary point k = (0, 0.5, 0)", "conduction_bottom_at": "near k = (−0.12, 0.1, 0.29)", "valence_spin_splitting_meV": 0, "valence_spin_splitting_coefficient_α_eV_Å": 0, "conduction_spin_splitting_meV": 0, "conduction_spin_splitting_coefficient_α_eV_Å": 0}, "structure": {"cell": {"a": 6.84, "b": 7.84, "c": 9.152, "alpha": 112.22, "beta": 102.69, "gamma": 99.05}, "sites": [["C", "2i", 0.0173, 0.0795, 0.2791], ["C", "2i", 0.0776, 0.3107, 0.6099], ["C", "2i", 0.1086, 0.7168, 0.5081], ["C", "2i", 0.1352, 0.8343, 0.6734], ["C", "2i", 0.1981, 0.1048, 0.3989], ["C", "2i", 0.2273, 0.2187, 0.5646], ["C", "2i", 0.2712, 0.6216, 0.4571], ["C", "2i", 0.2731, 0.5749, 0.8854], ["C", "2i", 0.3792, 0.2648, 0.0734], ["H", "2i", -0.0047, -0.0094, 0.1496], ["H", "2i", -0.0164, 0.4186, 0.8234], ["H", "2i", 0.2081, 0.4663, 0.3932], ["H", "2i", 0.2787, 0.8582, 0.7663], ["H", "2i", 0.3165, 0.0354, 0.3637], ["H", "2i", 0.2645, 0.3049, 0.1362], ["H", "2i", 0.3295, 0.6667, 0.3717], ["H", "2i", 0.3334, 0.2584, 0.9494], ["H", "2i", 0.365, 0.2363, 0.6596], ["H", "2i", 0.4027, 0.6543, 0.564], ["H", "2i", 0.3993, 0.1265, 0.0661], ["O", "2i", 0.4317, 0.5877, 0.8253], ["N", "2i", 0.1061, 0.4318, 0.7783], ["S", "2i", 0.2748, 0.7233, 0.0745]], "relaxed_in": "r²SCAN+rVV10", "starting_structure": "a measured one from the Crystallography Open Database"}, "ground_state": {"method": "r²SCAN+rVV10", "program": "dft", "energy_above_hull_meV_per_atom": 166, "magnetic_order": "none"}, "notes_on_the_results": {"notes": ["Without the coupling, neither edge is a threefold level that lies clear of the other bands, so no split-off energy is given.", "The remaining notes are on the crystal's structure and ground state.", "Its volume ends 7% smaller than in the measured structure from which it began. The calculation leaves out thermal and zero-point expansion."]}, "run_times": {"this_property": ["r²SCAN single point, 2 runs (46 atoms): 7 s (36 k-points) and 12 s (96 k-points) on 16 vCPUs (AMD EPYC).", "r²SCAN single point with band energies, 3 runs (46 atoms, 36 k-points): from 9 s (bands at 30 k-points) to 17 s (bands at 67 k-points) on 16 vCPUs (AMD EPYC), summing to 43 s.", "r²SCAN+SOC single point with band energies (46 atoms, 36 k-points, with a search for the band edges over many further k-points): 15 s on 16 vCPUs (AMD EPYC).", "Together these used 21 vCPU-minutes."]}}